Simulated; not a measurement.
{"material": "amorphous Si₇₂Ca₁₇Y₁₁ oxide", "nominal_atomic_percent": {"Ca": 6.13, "O": 63.96, "Si": 25.95, "Y": 3.96}, "how_its_cells_were_made": "The learned potential PET-MAD-S 1.6 cooled 6 melts of about 100 atoms (starting temperature 4100 to 4500 K) at 89 to 98 K/ps, with its pressure corrected to DFT's, to 45% of their starting temperature, and then to 300 K in a few ps. VASP, in r²SCAN+rVV10 without spin, then relaxed each glass's atoms and volume at 0 K. Springs kept the hot anions from pairing. So fast a quench leaves more disorder than a real glass has, and the composition may really crystallise or unmix.", "cell": "Number 6 of 6. One cell's values scatter about the glass's.", "atoms_in_the_cell": {"Ca": 7, "O": 65, "Si": 26, "Y": 4}, "structure": {"method": "A learned potential's quench, last relaxed in r²SCAN+rVV10 by our DFT code.", "cubic_cell_side_angstrom": 11.42, "positions_angstrom": {"Ca": [[10.21, 9.84, 1.41], [7.64, 0.98, 11.35], [8.62, 7.13, 7.03], [10.22, 2.08, 8.4], [4.81, 10.58, 1.67], [2.86, 5.07, 3.84], [8.2, 2.44, 3.5]], "O": [[1.7, 7.09, 0.97], [8.29, 6.35, 9.88], [7.42, 5.31, 6.37], [2.51, 2.49, 10.27], [5.68, 6.33, 10.18], [10.04, 11.12, 8.62], [3.9, 4.93, 6.01], [9.35, 4.1, 7.65], [7.49, 7.75, 4.98], [0.46, 3.11, 0.31], [0.69, 0.65, 9.75], [4.78, 8.48, 2.1], [10.64, 2.51, 3.67], [9.11, 0.27, 2.42], [3.65, 7.49, 5.67], [6.89, 4.47, 8.8], [10.84, 6.65, 6.79], [4.08, 6.05, 1.09], [4.11, 10.78, 6.97], [1.0, 4.13, 4.96], [6.79, 8.55, 11.26], [4.25, 0.7, 4.74], [10.77, 7.04, 10.19], [1.22, 8.43, 5.76], [6.59, 3.54, 4.41], [7.63, 10.23, 9.44], [9.67, 5.11, 0.34], [2.19, 5.0, 10.88], [3.59, 2.95, 3.81], [3.86, 2.03, 7.2], [5.75, 9.84, 5.21], [2.54, 0.1, 0.13], [0.52, 3.78, 9.1], [2.26, 7.55, 3.48], [3.17, 9.83, 4.63], [8.3, 4.72, 2.61], [5.82, 10.94, 11.13], [3.31, 7.35, 10.32], [8.1, 0.27, 7.31], [11.17, 2.42, 6.35], [6.73, 6.87, 1.85], [8.06, 1.89, 9.36], [7.05, 2.67, 7.03], [11.16, 9.6, 10.48], [7.14, 4.58, 0.07], [9.9, 0.36, 11.21], [9.04, 7.65, 0.68], [4.42, 6.72, 8.0], [3.26, 0.24, 9.14], [7.89, 9.41, 2.07], [5.76, 0.79, 8.46], [8.66, 2.71, 1.1], [2.97, 0.57, 2.54], [4.95, 6.06, 3.48], [11.4, 8.45, 2.47], [9.53, 8.74, 8.53], [2.3, 9.57, 1.77], [5.27, 8.86, 9.3], [1.91, 6.27, 7.16], [1.53, 1.48, 4.53], [8.11, 10.37, 4.46], [6.54, 0.28, 2.61], [0.41, 0.02, 1.77], [7.91, 9.32, 6.89], [0.74, 8.36, 8.36]], "Si": [[1.34, 3.64, 10.5], [10.8, 11.15, 10.06], [0.34, 2.62, 4.84], [1.94, 11.14, 1.58], [6.97, 5.39, 10.1], [7.53, 8.11, 1.17], [5.04, 6.94, 2.13], [4.36, 10.62, 5.41], [7.28, 9.3, 5.36], [10.89, 8.43, 9.36], [7.22, 1.39, 8.1], [2.82, 6.34, 0.09], [7.75, 4.15, 7.43], [8.43, 4.31, 1.08], [0.78, 7.48, 6.99], [2.57, 8.36, 4.86], [4.67, 7.36, 9.46], [8.61, 10.26, 8.11], [3.01, 1.46, 3.91], [9.48, 6.51, 11.0], [3.54, 6.28, 6.75], [6.31, 9.72, 10.24], [7.85, 10.84, 2.93], [1.48, 8.19, 2.15], [2.26, 0.91, 10.18], [4.22, 0.68, 7.93]], "Y": [[7.0, 5.64, 4.13], [0.15, 4.51, 7.06], [4.96, 3.04, 5.64], [10.69, 1.85, 1.54]]}}, "density": {"method": "The volume that VASP's r²SCAN+rVV10 gave after the learned potential's quench.", "known_error": "It was 4% from the measured density (root mean square) in 45 oxide glasses and dense films.", "g_per_cm3": 2.68}, "thermal_conductivity": {"method": "Calculated by the harmonic theory of Allen and Feldman, in r²SCAN+rVV10 without spin, by our plane-wave PAW DFT code. That relaxed the cell's atoms again at its volume, to 0.003 eV/Å, and found its force constants by perturbation theory, at 500 eV and Γ. They were interpolated to 4×4×4 wavevectors, with the long-ranged forces of the Born charges. A mode's diffusivity sums its couplings to the others by the heat flux, and we gave that sum's delta function a Gaussian's standard deviation of 1.3 meV, which is four spacings of the lower half of the modes. The modes have Bose–Einstein statistics, and the structure is frozen at every temperature. Anharmonicity, the long free paths of sound waves, any electrons' heat and a film's interfaces are left out.", "known_error": "It usually reads low, and it failed its check on films. For about 55 bulk oxide glasses at room temperature, it gave a median 0.8 of the measured value, and 0.65 to 1.1 for eight in ten. About a quarter of those were measured as diffusivities, which we multiplied by our own heat capacities. For 19 oxide and nitride films the median was 0.8 too, but that range was 0.5 to 1.6, and it predicted the changes between one laboratory's films no better than assuming none. In–Zn and In–Ga–Zn oxides read 0.45 to 0.75, and no oxide of Hf or Zr could be checked. Other temperatures are nearly unchecked, and the cold values can be much lower still, as Si₃N₄'s was at 100 K.", "at_300_k_w_per_m_k": 0.796, "along_x_y_and_z_at_300_k_w_per_m_k": [0.767, 0.788, 0.833], "by_temperature_w_per_m_k": {"100 K": 0.435, "150 K": 0.581, "200 K": 0.678, "250 K": 0.746, "300 K": 0.796, "400 K": 0.864, "500 K": 0.906, "600 K": 0.933}}, "dielectric_response": {"method": "Perturbation theory in r²SCAN+rVV10 by our DFT code, on a shifted 2×2×2 mesh, with the ions' part from the harmonic modes at Γ. One soft mode can dominate that part in a cell.", "known_error": "These weren't themselves checked against measurements. In 356 oxide cells both constants were a median 2% above those of a method in VASP, whose static constant erred by about 25% against measured oxides. That one was 1.6 to 1.8 times too high for five of nine films with much La or Zr, and only 0.4 to 0.6 of the four highest measured constants, those of Nb₂O₅, SrTa₂O₆, LaLuO₃ and a bismuth borate.", "electronic_dielectric_constant": 2.45, "static_dielectric_constant": 5.85, "mean_born_charges_e": {"Ca": 2.32, "O": -1.74, "Si": 3.19, "Y": 3.48}}, "run_times": ["r²SCAN+rVV10 relaxation, perturbation theory with a field and Allen–Feldman sums in our DFT code (102 atoms): 445 s on 16 vCPUs (AMD EPYC)."]}